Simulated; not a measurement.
{"formula": "Na2Cu2TeO6", "space_group": "C2/m", "property": "relaxed structure and formation energy", "method": {"name": "r²SCAN", "program": "dft", "known_error": "On oxides and halides in our tests, it missed measured formation enthalpies by 0.07 eV per atom and volumes by 1% on average. Its competing phases and elements may have used any of our builds. Put on one zero, their energies agreed within 0.13 meV per atom in nine of ten, but about one magnetic run in fifty ended in another state."}, "notes": ["A learned potential took the relaxation's first steps, and DFT finished it. No distortion of lower symmetry was looked for, except any that an order of spins or orbitals brings, so the crystal may be unstable against one.", "The values with spin–orbit coupling rest on a further run, with no atom moved and the spins started along c. All the others leave it out.", "The hull is built from a list of measured and predicted phases of these elements, in the same method. Most of those were relaxed by a learned potential and then loosely by DFT, which in a few left the potential's cell as it was.", "In our tests the cohesive energies of 22 transition metals missed by 0.4 eV per atom on average, and a compound carries its elements' errors in proportion.", "A label such as O1 counts that element's sites, in the structure's order.", "The formation energy is relative to bcc Na, fcc Cu, trigonal Te and O₂ molecules.", "Our list of phases has no other structure of this formula, so none was compared.", "Its gap is called direct or indirect in the zone of the magnetic cell, which is twice as large as the crystal's primitive cell and folds its bands.", "r²SCAN can choose the wrong magnetic order, or give one to a crystal that really has none."], "caution": "Some of these results are doubtful; see the notes after them.", "values": {"formation_energy_eV_per_atom": -1.28, "energy_above_hull_meV_per_atom": 0, "cohesive_energy_eV_per_atom": 3.94, "band_gap_eV": 1.61, "gap_is_direct": false, "least_direct_gap_eV": 1.65, "density_g_per_cm3": 4.88, "volume_Å3_per_atom": 12.26, "magnetic_order": "antiferromagnetic", "kind_of_order_is_decided_in_this_method": true, "net_moment_μB_per_formula_unit": 0.0, "formation_energy_with_spin_orbit_eV_per_atom": -1.274, "band_gap_with_spin_orbit_eV": 1.6, "dimensions_of_bonding": 3, "is_polar": false, "nearest_neighbours_Å": {"Te–O": 1.92, "Cu–O": 1.97, "Na–O": 2.29}, "neighbours": {"Na": "6 O (2 at 2.29, 2 at 2.37 and 2 at 2.50 Å)", "Cu": "6 O (2 at 1.97, 2 at 1.99 and 2 at 2.60 Å)", "Te": "6 O (4 at 1.92 and 2 at 2.00 Å) [TeO₆ octahedron, angles 85 to 95°]", "O1": "2 Cu at 1.99 Å, 1 Te at 2.00 Å and 2 Na at 2.50 Å", "O2": "1 Te at 1.92 Å, 2 Cu at 1.97 and 2.60 Å and 2 Na at 2.29 and 2.37 Å"}, "shortest_distances_of_other_pairs_Å": {"Cu–Cu": 2.85, "Cu–Te": 2.9, "Na–Na": 3.1, "Na–Cu": 3.17}, "lowest_mixture_of_other_formulas": [{"formula": "Na2TeO4", "space_group": "P4_122", "share_of_atoms": 0.636, "formation_energy_eV_per_atom": -1.558, "structure_is_by_analogy": true}, {"formula": "CuO", "space_group": "C2/c", "share_of_atoms": 0.364, "formation_energy_eV_per_atom": -0.771, "structure_is_from": "the Materials Project"}], "energy_above_that_mixture_meV_per_atom": -8}, "measured": ["Measured at 200 K: a = 5.706 Å, b = 8.675 Å, c = 5.938 Å and β = 113.74° (Xu et al., Inorganic Chemistry, 2005; COD 4309206). The relaxed volume is 0.3% larger. In the measured cell, the relaxed fractional coordinates put every atom within 0.04 Å of its measured place.", "The measured Weiss temperature is −87 K, fitted between 300 and 600 K, from the magnetic susceptibility (Xu et al., 2005).", "Measured: volume 12.23 Å³/atom (200 K, diffraction)."], "structure": {"cell": {"a": 5.77, "b": 8.647, "c": 5.942, "beta": 114.51}, "sites": [["Na", "4g", 0, 0.1851, 0], ["Cu", "4h", 0, 0.3355, 0.5], ["Te", "2c", 0, 0, 0.5], ["O", "4i", 0.2438, 0, 0.34], ["O", "8j", 0.1895, 0.164, 0.7156]], "relaxed_in": "r²SCAN", "before_relaxation": {"source": "a measured one from the Crystallography Open Database", "space_group": "C2/m", "cell": {"a": 5.706, "b": 8.675, "c": 5.938, "beta": 113.74}, "sites": [["Na", "4g", 0, 0.1839, 0], ["Cu", "4h", 0, 0.3353, 0.5], ["Te", "2c", 0, 0, 0.5], ["O", "4i", 0.2426, 0, 0.336], ["O", "8j", 0.1936, 0.1632, 0.7121]]}}, "notes_on_the_results": {"notes": ["Through its 6 O, Na shares edges with 3 Na, 4 Cu and 2 Te, and corners with 4 Cu and 2 Te. Through its 6 O, Cu shares edges with 4 Na, 3 Cu and 3 Te, and corners with 4 Na. Through its 6 O, Te shares edges with 4 Na and 6 Cu, and corners with 4 Na.", "The relaxed crystal is itself among the listed phases, one from the Materials Project, and the Materials Project or the COD lists a sample in its space group.", "Without a U, the gap in r²SCAN of a compound with moments on an open d shell can be several times too narrow."]}, "run_times": {"relaxation_and_ground_state": ["r²SCAN single point, 10 runs: from 6 s (11 atoms, 84 k-points, light settings) to 16 s (22 atoms, 42 k-points, spin-polarised, light settings) on 4 vCPUs (AMD EPYC), summing to 1.8 min.", "r²SCAN single point, 12 runs (spin-polarised): from 6 s (22 atoms, 45 k-points, light settings) to 26 s (22 atoms, 180 k-points) on 16 vCPUs (AMD EPYC), summing to 2.1 min.", "r²SCAN relaxation (11 atoms, 84 k-points, spin-polarised, 6 steps): 9 s on 16 vCPUs (AMD EPYC).", "r²SCAN single point with band energies, 4 runs (22 atoms, spin-polarised): from 10 s (24 k-points, bands at 14 k-points) to 47 s (180 k-points, bands at 146 k-points) on 16 vCPUs (AMD EPYC), summing to 1.9 min.", "r²SCAN+SOC single point with band energies (22 atoms, 24 k-points, bands at 14 k-points): 96 s on 16 vCPUs (AMD EPYC).", "Together these used 1.7 vCPU-hours."]}}